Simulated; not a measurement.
{"formula": "RbK5Te3", "space_group": "C2/c", "property": "relaxed structure and formation energy", "method": {"name": "r²SCAN+rVV10", "program": "dft"}, "notes": ["A learned potential took the relaxation's first steps, and DFT finished it. No distortion of lower symmetry was looked for, except any that an order of spins or orbitals brings, so the crystal may be unstable against one.", "The values with spin–orbit coupling rest on a further run, with no atom moved. All the others leave it out.", "The hull is built from a list of measured and predicted phases of these elements, in the same method. Most of those were relaxed by a learned potential and then loosely by DFT, which in a few left the potential's cell as it was.", "A label such as K1 counts that element's sites, in the structure's order.", "The formation energy is relative to bcc Rb, bcc K and trigonal Te.", "Our list of phases has no other structure of this formula, so none was compared.", "The gap in r²SCAN+rVV10 is typically 20 to 30% too narrow, by our tests.", "With spin–orbit coupling a gap in r²SCAN+rVV10 is usually too narrow, so it needn't be nearer the real one than the gap without."], "values": {"formation_energy_eV_per_atom": -1.199, "energy_above_hull_meV_per_atom": 13, "cohesive_energy_eV_per_atom": 2.64, "band_gap_eV": 2.43, "gap_is_direct": true, "least_direct_gap_eV": 2.43, "density_g_per_cm3": 2.68, "volume_Å3_per_atom": 45.68, "magnetic_order": "none", "formation_energy_with_spin_orbit_eV_per_atom": -1.194, "band_gap_with_spin_orbit_eV": 2.27, "least_direct_gap_with_spin_orbit_eV": 2.29, "dimensions_of_bonding": 3, "is_polar": false, "nearest_neighbours_Å": {"K–Te": 3.49, "Rb–Te": 3.57}, "neighbours": {"Rb": "4 Te (2 at 3.57 and 2 at 3.59 Å) [RbTe₄ tetrahedron]", "K1": "4 Te (2 at 3.53 and 2 at 3.57 Å) [KTe₄ tetrahedron]", "K2": "4 Te at 3.52 to 3.58 Å [KTe₄ tetrahedron]", "K3": "4 Te (1 at 3.49, 1 at 3.51 and 2 at 3.55 Å) [KTe₄ tetrahedron]", "Te1": "6 K (2 at 3.53, 2 at 3.54 and 2 at 3.55 Å) and 2 Rb at 3.57 Å [TeK₆Rb₂ cube]", "Te2": "7 K at 3.49 to 3.58 Å and 1 Rb at 3.59 Å [TeK₇Rb cube]"}, "lowest_mixture_of_other_formulas": [{"formula": "K2Te", "space_group": "Fm-3m", "share_of_atoms": 0.667, "formation_energy_eV_per_atom": -1.205, "structure_is_from": "the Materials Project"}, {"formula": "RbKTe", "space_group": "Pnma", "share_of_atoms": 0.333, "formation_energy_eV_per_atom": -1.225, "structure_is_by_analogy": true}], "energy_above_that_mixture_meV_per_atom": 13}, "structure": {"cell": {"a": 18.308, "b": 8.184, "c": 11.568, "beta": 108.41}, "sites": [["Rb", "4e", 0, 0.2566, 0.25], ["K", "4e", 0, 0.7536, 0.25], ["K", "8f", 0.1672, 0.2481, 0.5825], ["K", "8f", 0.1661, 0.2527, 0.0841], ["Te", "4a", 0, 0, 0], ["Te", "8f", 0.1695, 0.4928, 0.8346]], "relaxed_in": "r²SCAN+rVV10", "before_relaxation": {"source": "a calculated one from the Alexandria database", "space_group": "C2/c", "cell": {"a": 18.529, "b": 8.282, "c": 11.713, "beta": 108.45}, "sites": [["Rb", "4e", 0, 0.2553, 0.25], ["K", "4e", 0, 0.7527, 0.25], ["K", "8f", 0.1673, 0.2489, 0.5833], ["K", "8f", 0.1665, 0.2523, 0.0838], ["Te", "4a", 0, 0, 0], ["Te", "8f", 0.1693, 0.4939, 0.8347]]}}, "notes_on_the_results": {"notes": ["The relaxed crystal is itself among the listed phases, one from Alexandria.", "No moments survive from a start with parallel spins.", "The band gap is direct, at Γ."], "on_the_method": {"known_error": "On compounds with a large volume per atom in our tests, it missed measured formation enthalpies by 0.06 eV per atom and volumes by 1.7% on average. Its competing phases and elements may have used any of our builds. Put on one zero, their energies agreed within 0.13 meV per atom in nine of ten, but about one magnetic run in fifty ended in another state."}}, "run_times": {"relaxation_and_ground_state": ["The learned potential PET-MAD, first guess at the structure, which DFT may not use (18 atoms): 21 s on 4 vCPUs (Intel Xeon).", "r²SCAN+rVV10 single point (18 atoms, 15 k-points, spin-polarised): 21 s on 16 vCPUs (Intel Xeon).", "r²SCAN+rVV10 single point (18 atoms, 15 k-points): 26 s on 4 vCPUs (Intel Xeon).", "r²SCAN+rVV10 relaxation, 2 runs (18 atoms): 17 s (15 k-points, 4 steps) and 28 s (50 k-points, 2 steps) on 16 vCPUs (Intel Xeon).", "r²SCAN+rVV10 single point with band energies, 2 runs (18 atoms, 15 k-points): 25 s (bands at 11 k-points) and 32 s (bands at 50 k-points) on 16 vCPUs (Intel Xeon).", "r²SCAN+rVV10+SOC single point with band energies, 2 runs (18 atoms, 15 k-points): 34 s (bands at 10 k-points) and 65 s (with a search for the band edges over many further k-points) on 16 vCPUs (Intel Xeon).", "Together these used 62 vCPU-minutes."]}}